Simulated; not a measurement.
{"property": "capture of carriers at a defect's level", "host": "wurtzite GaN", "formula": "GaN", "space_group": "P6_3mc", "defect": "As on a site of N next to Zn on a site of Ga", "symbol": "As_N–Zn_Ga", "level": "(0/-1)", "series": ["Capture at the levels of As_N–Zn_Ga in wurtzite GaN", "Capture at the (0/-1) level of As_N in wurtzite GaN, alone and with a neighbouring defect", "Capture at the (0/-1) level of Zn_Ga in wurtzite GaN, alone and with a neighbouring defect"], "method": "Every value is calculated by DFT, and not measured, in our plane-wave PAW DFT code. Each is under its method's name: the screened hybrid HSE06; DD-r²SCAN, which is r²SCAN with a share of 1/ε∞ = 0.184 of unscreened exact exchange; the middle-range hybrid HISS; or plain r²SCAN, whose gap is too narrow. The cell has 156 sites, on r²SCAN's lattice, with one mean-value k-point and smooth cutoffs centred on 480 eV (HSE06 and HISS) and 510 eV (DD-r²SCAN and r²SCAN). Each charge's start came from a search of many sites, shapes and spins in r²SCAN and HSE06, on an earlier build. HSE06 relaxed those starts. To find two states that a downhill path joins, one charge's structure is then given the other charge and relaxed. Each method relaxed both states at those spins, and followed each along the line through the minima, with closed shells kept unpolarised. Lower electronic states were searched for at both minima's structures, and not at the other points. The points take a looser SCF tolerance than the default, which moved a test's energy by under 0.2 meV. Where the carrier leaves its orbital on the defect, the difference of the two curves is extended as a straight line. Levels have Kumagai and Oba's correction (Phys. Rev. B 89, 195205), and count from that method's own band edges. The ions beyond the cell are added, as a second vibration that a point charge displaces, to the relaxation energies, Huang–Rhys factors, light, barriers and cross-sections. Cross-sections follow Alkauskas, Yan and Van de Walle (Phys. Rev. B 90, 075202), on each method's anharmonic curves. All take HSE06's electron–phonon coupling with the bands within 26 meV of the edge, uncorrected for the cell's charge, and a point charge's Sommerfeld factor at HSE06's harmonic mean mass. That analysis is by our own code. There is no spin–orbit coupling, dispersion term, vibrational entropy or narrowing of the gap by vibrations.", "lab_check": {"result": "This kind missed most of the marks that were set before it was compared with measurements. Only its levels passed. The figures are HSE06's, mostly for Si, Ge and GaN, and no gate oxide or silicon nitride was checked.", "levels": "Passed in HSE06 and DD-r²SCAN, and missed in the other two. 55 of 57 were found, and missed by 0.13 eV on average (10% of the gap), and by up to 0.67. DD-r²SCAN's missed by 0.13, HISS's by 0.18 and r²SCAN's by 0.28. Differences within a host missed by 0.14 eV, which is 90% of their mean size, though those over 0.2 eV had the right sign in 93% of pairs. The only three in oxides (Ga₂O₃ and ZnO) were all about 0.4 eV too shallow (34 to 71% of their depth). HSE06's gaps of GaN and AlN are 8% too narrow, and the other hybrids' 5 to 16% too wide. Oxides' gaps may be further off.", "relaxation_energies": "Missed. 20 were too large by 0.17 eV on average (53% of the measured mean), as an offset and not a factor, and the other hybrids' were larger still. In GaN about 0.07 eV of that comes from how the measured ones are defined. Changes within a host were good to 28%, and those over 0.1 eV had the right sign in 96% of pairs. Ten phonon energies were 37% too low, largely as they leave out the ions beyond the cell.", "light": "Missed. All 16 energies were too low, by 0.45 eV on average (17%; DD-r²SCAN's missed by 12% and HISS's by 11%) and by up to 1.3 in ZnO, though changes over 0.2 eV within a host all had the right sign. Ten widths in GaN were within 11% on average, but their order was unreliable.", "cross_sections": "Missed badly. 30 of 44 got a value. The 16 that release under three times their relaxation energy were off by a median factor of 10, and by up to 10⁵. The other 14 were off by a median factor of about 6,000, and by up to 10¹⁰ or more, nearly all too low, as were all 7 at attractive centres.", "barriers": "Missed. The cross-sections' own had a value for only 11, which missed by 0.02 eV on average, or as much as their size. Of the 16 classical barriers on the curves, 8 were under 0.1 eV, and the rest were 0.12 to 2.3 eV. So a high barrier or a small cross-section here doesn't show that the real capture is slow."}, "known_error": "A random sample, of 69 levels of 25 defects, was repeated in HSE06 in a cell about twice as large, at one k-point. In gaps over 2 eV the levels moved by 0.3% of the gap on average, the relaxation energies by 1.5% of their mean and the barriers by 5% of theirs. In narrower gaps those were 1.3%, 7% and 27%, the last mostly in a few cases. Cross-sections typically moved under twofold, but at worst by over 10⁵ (in Ge). By the later, fuller set of those repeats, about one in nine distances between the minima, and one in seven Huang–Rhys factors, moved by 10% or more. Searching 26 crossings in all coordinates changed their barriers by about 20% of their mean, and lowered 5 by over 0.1 eV. In a small cell, VASP's HSE06 repeated 172 sums of the two relaxation energies to 0.3% of their mean in the wider gaps, and to 0.5% in the narrower. In one more it ended in another electronic state, and was 55% higher. A barrier that rests on an extended curve is rough. Searching 61 defects again, with three times the random moves, found a lower state at 7 of their 183 stable charges (4%).", "definitions": "Q is the mass-weighted distance along the straight line from the higher charge's minimum (x = 0) to the lower's (x = 1). A charge's relaxation energy is its energy at the other's structure above its own minimum. Its phonon energy is from the cell's curvature along Q about that minimum, and its Huang–Rhys factor counts the phonons in its relaxation. A barrier on the curves is the least classical energy at which the two states meet, with the carrier at its band's edge. Tunnelling or a crossing off the line can make a real activation energy far lower, and a repulsive centre's field adds to it. Marcus's is (released − λ)²/4λ, for the mean relaxation energy λ, where the two are within twofold. A capture is inverted if it releases more than the final charge's relaxation energy. Light's energies are vertical ones, between the level and that band's edge. They're given where they lie in the gap and both charges keep the carrier on the defect, and don't show that it glows. A width is at half height, for a Gaussian. It takes one vibration along the line for all those in the cell, and so is narrower than they would give wherever soft and stiff ones both take part. A cross-section is for direct capture by many phonons alone, into one final structure, and is the coefficient over √(3kT/m), with the density-of-states mass. It leaves out capture through excited or hydrogen-like states, other vibrations, Auger capture and light, so a real one can be far larger. The carrier is taken to be in its band, though many oxides trap holes by themselves. A host's atom between the sites, with an empty site beside it, has sometimes just swung aside by about 1 Å, with its bonds whole. A small v is a vacancy.", "band_gap_eV": {"HSE06": 3.21, "DD-r²SCAN": 3.69, "HISS": 4.06, "r²SCAN": 2.36}, "level_above_valence_band_eV": {"HSE06": 1.45, "DD-r²SCAN": 1.67, "HISS": 1.74, "r²SCAN": 1.04}, "distance_between_the_minima_u½Å": {"HSE06": 1.42, "DD-r²SCAN": 1.42, "HISS": 1.49, "r²SCAN": 1.28}, "longest_move_of_an_atom_Å": {"HSE06": 0.07, "DD-r²SCAN": 0.07, "HISS": 0.07, "r²SCAN": 0.06}, "part_of_each_relaxation_energy_from_ions_beyond_the_cell_eV": 0.14, "states": [{"charge": 0, "net_spin_μB": 1, "structure_in_HSE06": "One As lies on a 4-fold site of N, with 3 Ga at 2.29 Å and 1 Zn at 2.36 Å. One Zn lies 0.47 Å from a 4-fold site of Ga, with 3 N at 1.96 Å and 1 As at 2.36 Å. Those two atoms are 2.36 Å apart.", "relaxation_energy_eV": {"HSE06": 0.44, "DD-r²SCAN": 0.45, "HISS": 0.5, "r²SCAN": 0.37}, "phonon_energy_meV": {"HSE06": 35, "DD-r²SCAN": 35, "HISS": 36, "r²SCAN": 34}, "Huang_Rhys_factor": {"HSE06": 10.0, "DD-r²SCAN": 10.0, "HISS": 11.0, "r²SCAN": 8.3}}, {"charge": -1, "net_spin_μB": 0, "structure_in_HSE06": "One As lies on a 4-fold site of N, with 3 Ga at 2.25 to 2.26 Å and 1 Zn at 2.27 Å. One Zn lies 0.41 Å from a 4-fold site of Ga, with 3 N at 2.00 Å and 1 As at 2.27 Å. Those two atoms are 2.27 Å apart.", "relaxation_energy_eV": {"HSE06": 0.47, "DD-r²SCAN": 0.48, "HISS": 0.54, "r²SCAN": 0.4}, "phonon_energy_meV": {"HSE06": 37, "DD-r²SCAN": 38, "HISS": 39, "r²SCAN": 37}, "Huang_Rhys_factor": {"HSE06": 10.0, "DD-r²SCAN": 10.0, "HISS": 12.0, "r²SCAN": 8.7}}], "electron_capture": {"reaction": "As_N–Zn_Ga(0) + e⁻ → As_N–Zn_Ga(-1)", "centre": "neutral", "energy_released_eV": {"HSE06": 1.76, "DD-r²SCAN": 2.02, "HISS": 2.32, "r²SCAN": 1.33}, "Marcus's_barrier_eV": {"HSE06": 0.94, "DD-r²SCAN": 1.31, "HISS": 1.57, "r²SCAN": 0.57}, "emitted_light_eV": {"HSE06": 1.29, "DD-r²SCAN": 1.54, "HISS": 1.79, "r²SCAN": 0.93}, "its_width_at_0_K_eV": {"HSE06": 0.38, "DD-r²SCAN": 0.38, "HISS": 0.4, "r²SCAN": 0.36}, "absorbed_light_that_frees_the_carrier_eV": {"HSE06": 2.2, "DD-r²SCAN": 2.47, "HISS": 2.82, "r²SCAN": 1.7}, "doubts_on_the_cross_section": "In HSE06 the capture releases over three times its relaxation energy, where one vibration gives far too little, and other routes usually take over.", "direct_multiphonon_cross_section_at_300_K_cm²": {"HSE06": 9.5e-23, "DD-r²SCAN": "under 1e-24", "HISS": "under 1e-24", "r²SCAN": 2.8e-20}, "in_HSE06": {"coupling_eV_per_u½Å": 0.0081, "coupling_taken_at": "As_N–Zn_Ga(-1)", "Sommerfeld_factor_at_300_K": 1.0, "coefficient_at_300_K_cm³_per_s": 2.5e-15, "cross_section_cm²": {"150 K": 1.8e-23, "450 K": 6.6e-22}, "its_activation_energy_near_300_K_eV": 0.1}}, "hole_capture": {"reaction": "As_N–Zn_Ga(-1) + h⁺ → As_N–Zn_Ga(0)", "centre": "attractive", "energy_released_eV": {"HSE06": 1.45, "DD-r²SCAN": 1.67, "HISS": 1.74, "r²SCAN": 1.04}, "barrier_rests_on_an_extended_curve_in": "r²SCAN", "Marcus's_barrier_eV": {"HSE06": 0.55, "DD-r²SCAN": 0.78, "HISS": 0.72, "r²SCAN": 0.27}, "emitted_light_eV": {"HSE06": 1.01, "DD-r²SCAN": 1.22, "HISS": 1.24, "r²SCAN": 0.66}, "its_width_at_0_K_eV": {"HSE06": 0.36, "DD-r²SCAN": 0.36, "HISS": 0.38, "r²SCAN": 0.34}, "absorbed_light_that_frees_the_carrier_eV": {"HSE06": 1.92, "DD-r²SCAN": 2.15, "HISS": 2.27, "r²SCAN": 1.44}, "doubts_on_the_cross_section": "In HSE06 the capture releases over three times its relaxation energy, where one vibration gives far too little, and other routes usually take over. An attractive centre often captures much faster through its hydrogen-like states.", "direct_multiphonon_cross_section_at_300_K_cm²": {"HSE06": 2.6e-18, "DD-r²SCAN": 5.4e-20, "HISS": 8.6e-20, "r²SCAN": 4.5e-16}, "its_range_among_the_hybrids_in_decades": 1.7, "in_HSE06": {"coupling_eV_per_u½Å": 0.04, "coupling_taken_at": "As_N–Zn_Ga(0)", "Sommerfeld_factor_at_300_K": 12.0, "coefficient_at_300_K_cm³_per_s": 2.6e-11, "cross_section_cm²": {"150 K": 1.7e-18, "450 K": 6.6e-18}, "its_activation_energy_near_300_K_eV": 0.04}}, "agreement_between_methods": {"the_level_lies": {"in the gap's lower half": "HSE06, DD-r²SCAN, HISS and r²SCAN"}, "the_lower_barrier_on_the_curves_is": {"the hole's": "HSE06, DD-r²SCAN, HISS and r²SCAN"}, "the_electron's_capture_is": {"inverted": "HSE06, DD-r²SCAN, HISS and r²SCAN"}, "the_hole's_capture_is": {"inverted": "HSE06, DD-r²SCAN, HISS and r²SCAN"}, "range_of_λ_among_the_hybrids_as_percent_of_its_mean": 13}, "atoms_in_HSE06": {"orbital_that_takes_the_carrier": "By Löwdin's projections at x = 0.5 and one k-point, which can make like atoms differ, it has 51% on As1 (mostly p), 6% on N2 (mostly p), 6% on N1 (mostly p) and 6% on N3 (mostly p), and 3% on the half of the atoms that is furthest from the defect.", "bonds_and_near_distances_that_change_most_Å_from_0_to_-1": ["As1–Zn1 2.364 → 2.270", "N3–Zn1 1.962 → 2.003", "N2–Zn1 1.960 → 2.001", "N1–Zn1 1.960 → 2.000", "Ga2–As1 2.286 → 2.248", "Ga1–As1 2.285 → 2.248"], "columns": "atom | place at x = 0, in Å from the defect's middle | move to x = 1, in Å | moments at x = 0 and 1, in μB | Bader charges likewise", "nearest_atoms": ["As1 | -0.96 -0.55 -0.41 | 0.02 0.01 0.02 | 0.42 0.00 | -0.75 -1.03", "Zn1 | 0.96 0.55 0.41 | -0.05 -0.03 -0.02 | 0.11 0.00 | 1.01 0.99", "N1 | 0.60 2.28 -0.43 | 0.03 0.04 0.01 | 0.06 0.00 | -1.64 -1.67", "N2 | 2.28 -0.63 -0.43 | 0.05 0.01 0.01 | 0.06 0.00 | -1.64 -1.67", "N3 | 0.59 0.34 2.33 | 0.03 0.02 0.04 | 0.06 0.00 | -1.64 -1.67", "Ga1 | -0.98 -2.70 0.37 | -0.04 0.03 -0.04 | 0.02 0.00 | 1.50 1.47", "Ga2 | -2.83 0.51 0.37 | 0.01 -0.05 -0.04 | 0.03 0.00 | 1.50 1.47", "Ga3 | -0.98 -0.56 -2.70 | -0.03 -0.01 0.06 | 0.02 0.00 | 1.52 1.48"]}, "curves_in_HSE06": {"columns": "x | Q in u½Å | the cell's energy in eV above its own minimum, of As_N–Zn_Ga(0) | of As_N–Zn_Ga(-1). Brackets mark a point that the curve leaves out, as one charge's electrons are changing their state there or before it, and a dash one that wasn't obtained.", "points": ["-3.04 | -4.33 | 2.591 | 4.868", "-2.21 | -3.15 | 1.394 | 3.165", "-1.44 | -2.05 | 0.596 | 1.865", "-0.69 | -0.98 | 0.138 | 0.914", "0.00 | 0.00 | 0.000 | 0.326", "0.25 | 0.36 | 0.018 | 0.185", "0.50 | 0.71 | 0.074 | 0.083", "0.75 | 1.07 | 0.166 | 0.021", "1.00 | 1.42 | 0.296 | 0.000", "1.65 | 2.35 | 0.808 | 0.143", "2.32 | 3.31 | 1.598 | 0.606", "3.00 | 4.27 | (2.596) | 1.407", "3.70 | 5.27 | – | 2.609"]}, "host_crystal": {"primitive_cell_Å": ["3.1839 0.0000 0.0000", "-1.5920 2.7574 0.0000", "0.0000 0.0000 5.1846"], "supercell_matrix": [[3, -1, 1], [-2, -3, 2], [1, -2, -2]], "nearest_image_Å": 12.6, "means_over_directions_in_r²SCAN": {"optical_permittivity": 5.43, "static_permittivity": 9.95, "mean_longitudinal_optical_phonon_meV": 91}, "masses_of_one_band_and_valley_in_HSE06": {"electron": {"density_of_states": 0.2, "harmonic_mean": 0.2}, "hole": {"density_of_states": 1.4, "harmonic_mean": 0.51}}}, "run_times": ["HSE06 relaxation and search for lower electronic states in our DFT code, 3 runs (156 atoms): 24 to 28 s each on one H100.", "HSE06 in our DFT code: both charges' relaxations, the points of both curves, and the searches for lower electronic states (156 atoms): 175 s on one H100.", "HSE06 relaxation of the perfect supercell, and band edges in the primitive cell, in our DFT code (156 atoms): 19 s on one H200.", "HSE06 electron–phonon couplings with the band edges in our DFT code (156 atoms): 118 s on one H100.", "DD-r²SCAN in our DFT code: both charges' relaxations, the points of both curves, and the searches for lower electronic states (156 atoms): 212 s on one H100.", "DD-r²SCAN relaxation of the perfect supercell, and band edges in the primitive cell, in our DFT code (156 atoms): 17 s on one H200.", "HISS in our DFT code: both charges' relaxations, the points of both curves, and the searches for lower electronic states (156 atoms): 282 s on one H100.", "HISS relaxation of the perfect supercell, and band edges in the primitive cell, in our DFT code (156 atoms): 28 s on one H200.", "r²SCAN in our DFT code: both charges' relaxations, the points of both curves, and the searches for lower electronic states (156 atoms): 931 s on 32 vCPUs (Intel Xeon 6975P-C).", "r²SCAN relaxation of the perfect supercell, and band edges in the primitive cell, in our DFT code (156 atoms): 12 s on one H200."]}